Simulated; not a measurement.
{"formula": "Ba3H5I", "space_group": "Cmcm", "property": "spin–orbit splittings at the band edges", "method": {"name": "r²SCAN with spin–orbit coupling", "program": "dft", "known_error": "In our tests on 11 semiconductors with no atom heavier than tellurium, r²SCAN's split-off energies were typically 5% under the measured ones (in Carrier and Wei, arXiv:cond-mat/0403409), while its gaps are usually too narrow, and its spin splittings have had only one test against measurement (Sakano et al., arXiv:1205.3005)."}, "notes": ["The bands, and so the gap, were made self-consistent with spin–orbit coupling, with no atom moved.", "The crystal has an inversion, which with time reversal keeps every level twofold, so no band's spins are split.", "Coordinates of k are in the reciprocal axes of the conventional cell.", "The remaining notes are on the crystal's structure and ground state.", "The gap in r²SCAN is typically 20 to 30% too narrow, by our tests."], "values": {"r²SCAN_gap_without_the_coupling_eV": 2.99, "r²SCAN_gap_with_the_coupling_eV": 2.99, "valence_top_at": "zone-boundary point k = (0, 1, 0)", "conduction_bottom_at": "near k = (0.31, 0, 0)", "valence_spin_splitting_meV": 0, "valence_spin_splitting_coefficient_α_eV_Å": 0, "conduction_spin_splitting_meV": 0, "conduction_spin_splitting_coefficient_α_eV_Å": 0}, "structure": {"cell": {"a": 4.371, "b": 14.121, "c": 12.807}, "sites": [["Ba", "4c", 0, 0.0897, 0.25], ["Ba", "8f", 0, 0.3762, 0.0351], ["H", "4a", 0, 0, 0], ["H", "8f", 0, 0.1911, 0.0648], ["H", "8f", 0, 0.4617, 0.6443], ["I", "4c", 0, 0.8138, 0.25]], "relaxed_in": "r²SCAN", "starting_structure": "a calculated one from the Alexandria database"}, "ground_state": {"method": "r²SCAN", "program": "dft", "energy_above_hull_meV_per_atom": 11, "magnetic_order": "none"}, "notes_on_the_results": {"notes": ["Without the coupling, neither edge is a threefold level that lies clear of the other bands, so no split-off energy is given."]}, "run_times": {"this_property": ["r²SCAN+SOC single point with band energies (18 atoms, 24 k-points, with a search for the band edges over many further k-points): 15 s on 16 vCPUs (AMD EPYC)."]}}